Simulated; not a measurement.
{"formula": "Cu2InAlTe4", "space_group": "I-4", "property": "dielectric response", "method": {"name": "r²SCAN perturbation theory for the field, and r²SCAN+rVV10 finite displacements for the vibrations, at 0 K", "program": "dft"}, "notes": ["In our tests on crystals that have gaps under 1.5 eV and no Pb or Bi, the electronic permittivity was up to 40% off.", "Our six compounds of Cu had electronic permittivities 15 to 38% too high.", "The indices and the reflectance, at normal incidence, hold well below the gap and above the vibrations, and the polarisability is by Clausius and Mossotti's relation. A single permittivity is a mean over directions, and the single index and the reflectance follow from the mean electronic permittivity. The principal indices are listed lowest first, and the birefringence is their spread.", "Tensors have x along a and y in the plane of a and b, and a Born tensor is that of the atom at its site's listed position, with a row for each direction of the field. An element's sites are numbered in the structure's order.", "The listed frequencies are harmonic, at Γ and transverse, with each degenerate set given once. Stability away from Γ wasn't calculated.", "The static permittivity is for a cell that keeps its shape, so it leaves out any part from a piezoelectric strain.", "The values leave out spin–orbit coupling.", "The remaining notes are on the crystal's structure and ground state.", "r²SCAN+rVV10 puts Cu's and Ag's filled d levels too high, so such a compound's gap is typically 0.6 to 1.1 eV too narrow, and can close.", "With spin–orbit coupling a gap in r²SCAN+rVV10 is usually too narrow, so it needn't be nearer the real one than the gap without."], "caution": "Some of these results are doubtful; see the notes after them.", "structure": {"cell": {"a": 6.106, "c": 12.182}, "sites": [["Cu", "2a", 0, 0, 0], ["Cu", "2c", 0, 0.5, 0.25], ["In", "2b", 0, 0, 0.5], ["Al", "2d", 0, 0.5, 0.75], ["Te", "8g", 0.2286, 0.2372, 0.1303]], "relaxed_in": "r²SCAN+rVV10", "starting_structure": "a calculated one, made by putting other elements into a structure from the Materials Project or the Crystallography Open Database and relaxing it with the learned potential PET-OMat"}, "values": {"static_permittivity": 11.7, "electronic_permittivity": 9.87, "ionic_permittivity": 1.88, "refractive_index": 3.14, "principal_refractive_indices": [3.114, 3.155, 3.155], "birefringence": 0.04, "reflectance_below_the_gap": 0.267, "electronic_polarisability_Å3_per_formula_unit": 40.5, "static_permittivity_tensor": [[11.6, 0, 0], [0, 11.6, 0], [0, 0, 12.0]], "electronic_permittivity_tensor": [[9.95, 0, 0], [0, 9.95, 0], [0, 0, 9.7]], "born_charges_e": [{"site": "Cu1", "mean": 0.78, "tensor": [[0.68, -0.08, 0], [0.08, 0.68, 0], [0, 0, 0.98]]}, {"site": "Cu2", "mean": 0.8, "tensor": [[0.86, 0.11, 0], [-0.11, 0.86, 0], [0, 0, 0.68]]}, {"site": "In", "mean": 2.73, "tensor": [[2.67, -0.09, 0], [0.09, 2.67, 0], [0, 0, 2.87]]}, {"site": "Al", "mean": 2.36, "tensor": [[2.33, 0.42, 0], [-0.42, 2.33, 0], [0, 0, 2.43]]}, {"site": "Te", "mean": -1.67, "tensor": [[-1.46, -0.05, -0.05], [0.14, -1.81, 0.62], [-0.18, 0.51, -1.74]]}], "infrared_active_frequencies_cm-1": [54, 67, 73, 81, 143, 155, 167, 168, 173, 183, 296, 303], "permittivity_that_each_adds": [0.05, 0.14, 0.05, 0.0, 0.09, 0.06, 0.13, 0.3, 0.4, 0.03, 0.21, 0.4], "other_optical_frequencies_cm-1": [134, 134, 146], "highest_polar_longitudinal_frequency_cm-1": 313}, "ground_state": {"method": "r²SCAN+rVV10", "program": "dft", "energy_above_hull_meV_per_atom": 2, "magnetic_order": "none"}, "notes_on_the_results": {"notes": ["The least direct gap is only 0.99 eV in r²SCAN, whose gaps are usually too narrow, so the electronic permittivity and the figures that follow from it may be too large. In our tests r²SCAN's ε∞ was 7% above measurement in GaAs, but 29% in Cu₂O, whose band edge has d states.", "Of the 1.88 that the ions add to the mean permittivity, 0.40 comes from the vibration at 303 cm⁻¹ (kinetic energy 88% Al and 11% Te), 0.40 from that at 173 cm⁻¹ (50% Te and 45% In) and 0.30 from that at 168 cm⁻¹ (42% Cu, 40% Te and 17% In). The lowest vibration that adds 0.1 or more is at 67 cm⁻¹ (43% Te, 33% In and 23% Cu), and adds 0.14. The polar vibrations' mean frequency, weighted by what each adds and taken over inverse squares, is 147 cm⁻¹. That leaves out those under 67 cm⁻¹, which together add only 0.05.", "The lowest optical vibration's kinetic energy is 54% Te, 27% Cu and 17% In, and the highest one's 88% Al and 11% Te."], "on_the_method": {"known_error": "In our tests against measurements, in r²SCAN, electronic permittivities over 5, in transition metals' compounds, were typically 16% too high (12 crystals), and static ones under 20 in those compounds were 13% off (10, mostly measured at room temperature)."}}, "run_times": {"this_property": ["r²SCAN+rVV10 finite-difference Γ-point phonons with their ground state (8 atoms, 5×5×5 k-mesh): 82 s on 16 vCPUs (AMD EPYC).", "r²SCAN DFPT permittivity and Born charges with their ground state (8 atoms, 5×5×5 k-mesh, 7×7×7 k-mesh for the density and further k-points of its own for the field's response): 54 s on 16 vCPUs (AMD EPYC).", "Together these used 36 vCPU-minutes."]}}